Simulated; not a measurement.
{"material": "amorphous Cu₅₀Zr₃₂Si₁₈", "family": "amorphous metals", "design": {"base": "Cu", "second": "Si", "second_percent": 18, "third": "Zr", "third_percent": 32, "fourth": null, "fourth_percent": 0}, "nominal_atomic_percent": {"Cu": 50.0, "Si": 18.0, "Zr": 32.0}, "method": "The learned potential PET-MAD-S 1.6 cooled 6 melts of about 100 atoms (starting temperature 2000 to 2300 K) at 22 to 25 K/ps, with its pressure corrected to DFT's, to 45% of their starting temperature, and then to 300 K in a few ps. r²SCAN then relaxed each glass's atoms and volume at 0 K. So fast a quench leaves more disorder than a real glass has, and the composition may really crystallise or unmix. VASP then calculated the cells in r²SCAN at one k-point, without spin. A cell counts as relaxed if no force is over 0.15 eV/Å. A learned potential proposes how the ions follow a strain, and directions in which it slides are pinned. That can leave one cell's modulus a fifth too high. The moduli are Voigt's averages, an upper bound. Neighbours are counted within the mean of their solid-angle shells, and their means are over the atoms. The mean bond length averages each kind of bond's median. In the list of neighbours alone, the pairs of Zr with any metal are instead counted up to the first minimum in each pair's radial distribution function, pooled over our metallic glasses: 3.82 Å for Cu–Zr and 4.18 Å for Zr–Zr. Those minima are broad, and cutoffs that were 0.1 Å shorter would lower the count around Zr by 2%. The longest of those pairs needn't touch. The solid-angle shells leave out a large atom's furthest neighbours, so the mean coordination number is under this list's average of 12.9, and the mean bond length is shorter than it would be over this list's pairs. Counts up to those minima weren't in the check against measurements. The formation energy is from the elements' crystals and molecules, whose runs had their own cutoff and k-meshes, with no correction.", "check_against_measurements": {"summary": "Against measurements on amorphous metals, this method's mean error, and its root-mean-square error in a change, were: density 3% high and 9% (31 cases); Young's modulus 9% low and 17% (58 cases, and 2 with no value). Over amorphous materials of all sorts, they were 1% high and 2% for 50 bond lengths, and 1% high and 13% for 53 coordination numbers. No formation energy or thermal conductivity was compared. Magnetisations were compared almost only for alloys rich in Fe, Co and Ni. The spins start parallel, so a dilute alloy can keep a moment here and really be no ferromagnet, as Co₄₅Y₅₅ did, with 0.12 T.", "properties": {"density": {"bar": "missed, with an error in a change of 9%, against a bar of 5.5% and 80% for predicting no change", "least_change_taken_as_resolved": "10%"}, "Young's modulus": {"bar": "missed, with an error in a change of 17% (20% among films), against a bar of 11% and 81% for predicting no change", "least_change_taken_as_resolved": "22%"}}}, "caution": "Some of these results are doubtful; see the notes after them.", "density_g_per_cm3": {"mean": 7.052, "standard_error": 0.008, "cells": 6}, "youngs_modulus_gpa": null, "mean_coordination": {"mean": 11.783, "standard_error": 0.015, "cells": 6}, "mean_bond_length_angstrom": {"mean": 2.782, "standard_error": 0.004, "cells": 6}, "formation_energy_ev_per_atom": {"mean": -0.288, "standard_error": 0.003, "cells": 6}, "reuss_lower_bound_on_youngs_modulus_gpa": null, "neighbours": {"Cu": {"Cu": {"number": 5.127, "median_distance_angstrom": 2.558}, "Si": {"number": 1.517, "median_distance_angstrom": 2.443}, "Zr": {"number": 4.853, "median_distance_angstrom": 2.889}}, "Si": {"Cu": {"number": 4.213, "median_distance_angstrom": 2.443}, "Si": {"number": 0.296, "median_distance_angstrom": 2.664}, "Zr": {"number": 5.667, "median_distance_angstrom": 2.838}}, "Zr": {"Cu": {"number": 7.583, "median_distance_angstrom": 2.889}, "Si": {"number": 3.188, "median_distance_angstrom": 2.838}, "Zr": {"number": 5.833, "median_distance_angstrom": 3.45}}}, "notes_on_the_results": {"why_null": "Values of youngs_modulus_gpa and reuss_lower_bound_on_youngs_modulus_gpa that aren't known to be sound are left out.", "remarks": ["For Si–Si, over half of the pairs counted lie more than 0.4 Å beyond the sum of their covalent radii, so the figures may take in near contacts as well as bonds."]}, "run_times": ["melt and quench on the learned potential PET-MAD-S 1.6 (with VASP's single points, to correct its pressure), 6 runs (100 atoms): 6,189 to 13,768 s each on 4 vCPUs (AMD EPYC).", "r²SCAN relaxation in VASP, 6 runs (100 atoms): 781 to 4,048 s each on 16 vCPUs (AMD EPYC, Intel Xeon).", "r²SCAN elastic constants in VASP, 6 runs (100 atoms): 1,290 to 3,466 s each on 16 vCPUs (AMD EPYC, Intel Xeon)."]}